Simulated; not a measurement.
{"formula": "AuSb2O6", "space_group": "P2_1/c", "property": "Mössbauer parameters", "of": {"nucleus": "121Sb"}, "method": {"name": "r²SCAN", "program": "dft", "known_error": "In our tests its isomer shifts missed 16 measured ones by 0.5 mm/s on average, and its quadrupole couplings missed 83 measured ones of various elements, three of them Sb's, by 10% in the median."}, "notes": ["The parameters are for atoms at rest. Velocities are for the γ ray of 37.13 keV. The coupling is eQVzz, for the ground level's tabulated quadrupole moment Q of −543 mb (Stone, IAEA, INDC(NDS)-0833, 2021).", "The hyperfine field rests on the calculated magnetic order, leaves out its orbital and dipolar parts, and isn't given as a value. At Sb in Pd₂MnSb it was 15% too large (Phys. Rev. C 13, OSTI 7362589).", "The isomer shift is against InSb, from the density at the nucleus by a straight line that is fitted to the measured shifts of 16 sites. In our tests that line put InSb itself at +0.47 mm/s, and not at zero. How well it ranks similar crystals hasn't been tested.", "Spin–orbit coupling is left out, which can move the gradients at and beside Au and Sb. In our tests it moved some heavy elements' by next to nothing, and Bi's in Bi₂Se₃ by over half.", "The gradients are those of the magnetic state, whose order, uneven filling of the orbitals or slight distortion can give a site a gradient or an asymmetry that the structure's symmetry forbids.", "The remaining notes are on the crystal's structure and ground state.", "Without a U, r²SCAN can turn an insulating oxide or halide with moments into a metal.", "r²SCAN can give a metal moments that are too large, or that the real one lacks, and can choose the wrong order."], "caution": "The crystal's structure or ground state is in some doubt; see the notes after the results.", "structure": {"cell": {"a": 4.805, "b": 4.778, "c": 10.656, "beta": 114.89}, "sites": [["Au", "2a", 0, 0, 0], ["Sb", "4e", 0.3335, 0.0296, 0.3315], ["O", "4e", 0.0046, 0.1905, 0.8212], ["O", "4e", 0.3256, 0.6914, 0.9934], ["O", "4e", 0.3747, 0.2147, 0.6973]], "relaxed_in": "r²SCAN", "starting_structure": "a guess, made by putting other elements into another crystal's structure, and relaxing or resizing it with learned potentials"}, "values": {"sites": {"Sb": {"isomer_shift_mm_per_s": 7.28, "quadrupole_coupling_mm_per_s": -2.6, "Vzz_1e21_V_per_m2": 5.93, "asymmetry": 0.46, "Vzz_axis": "towards a neighbouring O", "contact_hyperfine_field_T": null}}}, "ground_state": {"method": "r²SCAN", "program": "dft", "energy_above_hull_meV_per_atom": 95, "magnetic_order": "antiferromagnetic"}, "notes_on_the_results": {"notes": ["At Sb the calculation gives a contact hyperfine field of size 7.9 T.", "By Löwdin's projections, Sb's valence shell holds 1.03 s and 1.74 p electrons, of which the p orbital along the axis of Vzz holds 0.57 electrons, and the two across it 0.58 each on average. These counts move charge from anions to cations, so they compare only between sites with like neighbours, and to about 0.03 electron. In our tests an imbalance of under 0.2 electron followed the gradient poorly. In a few test crystals an s electron was worth about −19 mm/s of shift, and a p electron +1.", "The remaining notes are on the crystal's structure and ground state.", "Learned potentials relaxed some other structures of this formula and put them higher, and DFT didn't calculate them, so one may still be lower."]}, "run_times": {"this_property": ["r²SCAN single point with electric field gradients, 2 runs (36 atoms, spin-polarised): 45 s (120 k-points) and 56 s (240 k-points) on 16 vCPUs (AMD EPYC).", "r²SCAN single point (36 atoms, 224 k-points, spin-polarised): 1.9 min on 16 vCPUs (AMD EPYC).", "Together these used 57 vCPU-minutes."]}}